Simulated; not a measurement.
{"formula": "Fr2TlInBr6", "space_group": "Fm-3m", "property": "band gap", "method": {"name": "HSE06, without phonons or spin–orbit coupling, but for the values that name the coupling", "program": "dft", "known_error": "In our tests on 31 oxides and halides of Zn, Cd, Ga, In, Ge, Sn or Sb, HSE06's gap was nearly always narrower than the measured one, by 0.55 eV on average."}, "notes": ["HSE06's band edges were sought on its k-mesh, at points where the ground state's bands lie at or near their edges, and where its own levels pointed to a narrower gap. So a place that symmetry doesn't fix is usually taken from those bands, and is only rough.", "The change that spin–orbit coupling makes to the gap is from HSE06 made self-consistent with it.", "In our tests on five halides of Tl or Pb, HSE06's gap with the coupling was 0.4 to 1.0 eV narrower than the measured one.", "Coordinates of k are in the reciprocal axes of the conventional cell.", "The remaining notes are on the crystal's structure and ground state.", "Nearly all the compounds of Fr from which the hull is built are copies of like elements' compounds, so a missing competing phase is likelier than usual."], "values": {"band_gap_eV": 2.29, "gap_type": "indirect", "valence_top_at": "X", "conduction_bottom_at": "L", "least_direct_gap_eV": 3.08, "least_direct_gap_at": "near k = (0.69, 0.53, 0.27)", "band_gap_with_spin_orbit_eV": 2.21, "least_direct_gap_with_spin_orbit_eV": 2.99}, "structure": {"cell": {"a": 11.527}, "sites": [["Fr", "8c", 0.25, 0.25, 0.25], ["Tl", "4a", 0, 0, 0], ["In", "4b", 0.5, 0.5, 0.5], ["Br", "24e", 0.2678, 0, 0]], "relaxed_in": "r²SCAN+rVV10", "starting_structure": "a guess, made by putting other elements into another crystal's structure, with its cell estimated from like compounds, by learned potentials and a fit to DFT's volumes"}, "ground_state": {"method": "r²SCAN+rVV10", "program": "dft", "energy_above_hull_meV_per_atom": 13, "band_gap_eV": 1.94, "band_gap_with_spin_orbit_eV": 1.87, "magnetic_order": "none"}, "run_times": {"this_property": ["HSE06 single point with band energies, 2 runs (10 atoms): 11 s (2×2×2 k-mesh, bands at 1 k-point) and 20 s (3×3×3 k-mesh, bands at 4 k-points) on 16 vCPUs.", "HSE06+SOC single point with band energies (10 atoms, 2×2×2 k-mesh, bands at 1 k-point): 87 s on 32 vCPUs (AMD EPYC).", "Together these used 55 vCPU-minutes."]}}